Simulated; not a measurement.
{"formula": "Sc2GeTe4", "space_group": "C2/m", "property": "point defect", "of": {"defect": "Te vacancy", "site": ["Te", "4i", 0.1211, 0, 0.4554]}, "method": {"name": "r²SCAN+rVV10 supercell at one k-point, searched from several starting structures in PBEsol, corrected for its size, and set against HSE06's band edges", "program": "VASP 6.6.1, with our DFT code for the band edges and the permittivity, and pydefect 0.10.1 for the correction", "known_error": "Seven anion vacancies' levels were 0.6 eV from measured ones on average; formation energies were 0.5 eV off for Schottky and Frenkel pairs, nearly all in halides, and a like calculation of neutral oxygen vacancies was 0.8 eV off."}, "notes": ["Only the nearest neighbours are listed, so longer bonds may be left out.", "The remaining notes are on the crystal's structure and ground state.", "With spin–orbit coupling a gap in r²SCAN+rVV10 is usually too narrow, so it needn't be nearer the real one than the gap without."], "caution": "Some of these results are doubtful; see the notes after them.", "values": {"host_band_gap_eV": 0.8, "stable_charges": [2, 0], "further_charges_may_be_stable": true, "transition_levels": [{"charges": "+2/0", "above_valence_band_eV": 0.67, "below_conduction_band_eV": 0.13}], "formation_energy_with_fermi_level_at_valence_band_top_eV": {"+2": 1.69, "0": 3.02}, "formation_energy_with_fermi_level_in_mid_gap_eV": 2.49, "growth_for_these_energies": {"favours_the_defect": "most", "chemical_potentials_from_elements_at_0_K_eV": {"Te": -0.14}, "in_equilibrium_with": ["the phases into which the crystal would decompose, in its place", "elemental Ge", "solid GeTe from Alexandria"]}, "opposite_growth": {"chemical_potentials_from_elements_at_0_K_eV": {"Te": 0.0}, "in_equilibrium_with": ["the phases into which the crystal would decompose, in its place", "elemental Te"], "adds_to_formation_energy_eV": 0.14}}, "structure": {"cell": {"a": 15.418, "b": 4.139, "c": 7.21, "beta": 116.27}, "sites": [["Sc", "4i", 0.2596, 0, 0.2782], ["Ge", "2a", 0, 0, 0], ["Te", "4i", 0.1211, 0, 0.4554], ["Te", "4i", 0.3653, 0, 0.0242]], "relaxed_in": "r²SCAN+rVV10", "starting_structure": "a calculated one from the Alexandria database"}, "ground_state": {"method": "r²SCAN+rVV10", "program": "our DFT code", "energy_above_hull_meV_per_atom": 52, "magnetic_order": "none"}, "notes_on_the_results": {"notes": ["Charges from +2 to 0 were calculated, in a supercell of 56 atoms whose images lie 11.0 Å apart. There, at one mean-value k-point, away from Γ, VASP relaxed nine defect structures with PBEsol, and then, with r²SCAN+rVV10, the best at each charge that the defect held. A relaxation stops, often at its first step in the second functional, once it is predicted to gain under 4 meV more in the first or 8 meV in the second, and that gain is counted. One that runs out of steps may have up to 50 meV left. The size correction (after Kumagai and Oba) uses a static permittivity of 24 to 72 by axis. Of two sites it is on the one that is lowest at a charge of +2, by 0.12 eV in PBEsol. Its other charges were started only there, and on another site its levels may differ.", "Aligned by the mean electrostatic potential, HSE06's valence-band top lies 0.12 eV below r²SCAN+rVV10's, and its conduction-band bottom 0.21 eV above r²SCAN+rVV10's, whose gap is 0.47 eV with the supercell's settings. These values leave out spin–orbit coupling, which narrows the ground state's gap by 0.12 eV. Unless it is said below, a deep level stays put while those edges move, so its depth changes by that edge's shift.", "The level (+2/0) takes more than one electron at once (negative U), and there the charge +1 lies 0.12 eV higher by a hydrogen-like estimate.", "At a charge of +2, its 3 nearest Sc (at first 2.87 to 2.93 Å away) move about 0.35 Å outwards, and its nearest Ge (at first 2.97 Å away) moves about 0.15 Å outwards. At a charge of 0, one Ge atom nearby moves 1.5 Å towards the site, and then has 2 Te at 2.84 Å and 1 Sc at 2.90 Å.", "These energies put the crystal 52 meV per atom above its competing phases of other formulas, so it is taken as level with them, which narrows the chemical potentials' range or fixes them.", "No run was made at a negative charge, since the search stops where PBEsol shows no level of the defect's own for more electrons, so such a state isn't ruled out.", "With the Fermi level at the conduction-band bottom, Ge on Te's site and a distant vacancy of Ge together cost 2.9 eV less, so there this vacancy may turn into such a pair. A separate search, for the crystal's doping limits, found this defect lower, with a formation energy at the valence-band top of 3.07 eV at a charge of −1, 3.28 eV at −2 and 3.65 eV at −3, though perhaps on another site. So a stable charge or a level may be missing or wrong here.", "No growth is in equilibrium with so unstable a crystal. Its own atoms' chemical potentials are on average 0.05 eV higher than those that are used, and one element's may be many times that, which would shift the formation energies, but not the levels.", "The remaining notes are on the crystal's structure and ground state.", "In r²SCAN+rVV10, a gap as narrow as this crystal's is often half the real one, or less."]}, "run_times": {"this_property": ["Our DFT code, r²SCAN single point, 2 runs (7 atoms): 8 s (48 k-points) and 14 s (200 k-points) on 4 vCPUs.", "Our DFT code, r²SCAN single point with band energies, 3 runs (7 atoms, 135 k-points): from 15 s (bands at 205 k-points) to 39 s (bands at 52 k-points) on 4 vCPUs, summing to 74 s.", "Our DFT code, HSE06 single point with band energies (7 atoms, 80 k-points, bands at 5 k-points): 1.9 min on 16 vCPUs (AMD EPYC).", "Our DFT code, r²SCAN single point with band energies (7 atoms, 108 k-points, bands at 4 k-points): 11 s on 4 vCPUs (AMD EPYC).", "Our DFT code, r²SCAN DFPT Γ-point phonons, permittivity and Born charges with their ground state (7 atoms, 135 k-points, 525-point k-mesh for the density and further k-points of its own for the field's response): 1.7 min on 16 vCPUs (Intel Xeon).", "pydefect, finite-size charge corrections, 7 runs: 2 to 3 s each on 4 vCPUs (AMD EPYC), summing to 16 s.", "Its runs, timed or not, include those on the perfect crystal, and any on an element, but not those behind its hull of competing phases."]}}